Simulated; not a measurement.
{"formula": "Rb2NaPdF6", "space_group": "I4/mmm", "property": "Bader charges", "method": {"name": "r²SCAN, with Bader's analysis of the density", "program": "our DFT code", "known_error": "In our tests on over 100 crystals, our DFT code's and VASP's mean charges of an element differed by 0.01 e in the median, and by about 0.3 e at most, in perchlorates, where our DFT code's match a calculation with all the electrons."}, "notes": ["Sites are numbered by element in the order of the structure's list, and are given only where an element's atoms differ by 0.05 e or more.", "A Bader charge is not an oxidation state: in a salt it's usually smaller, and in an alloy it also counts how the atoms share the space.", "Our own script averages the atoms' charges, and gives any maximum of the density on a bond between two like atoms of a non-metal or metalloid to those atoms.", "The remaining notes are on the crystal's structure and ground state.", "r²SCAN can choose the wrong magnetic order, or give one to a crystal that really has none."], "caution": "The crystal's structure or ground state is in some doubt; see the notes after the results.", "values": {"mean_charges_e": {"Rb": 0.91, "Na": 0.9, "Pd": 1.59, "F": -0.72}, "charges_of_unlike_sites_e": {"F1": -0.77, "F2": -0.69}, "mean_basin_volumes_Å3": {"Rb": 24.1, "Na": 7.6, "Pd": 11.9, "F": 14.8}}, "structure": {"cell": {"a": 5.956, "c": 8.809}, "sites": [["Rb", "4d", 0, 0.5, 0.25], ["Na", "2a", 0, 0, 0], ["Pd", "2b", 0, 0, 0.5], ["F", "4e", 0, 0, 0.2527], ["F", "8h", 0.2669, 0.2669, 0]], "relaxed_in": "r²SCAN", "starting_structure": "a calculated one from the Materials Project"}, "ground_state": {"method": "r²SCAN", "program": "our DFT code", "energy_above_hull_meV_per_atom": 0, "magnetic_order": "antiferromagnetic", "kind_of_order_is_decided_in_this_method": false}, "notes_on_the_results": {"notes": ["The remaining notes are on the crystal's structure and ground state.", "Learned potentials relaxed some other structures of this formula and put them higher, and DFT didn't calculate them, so one may still be lower.", "The magnetic order is undecided, since the lowest states are too close to rank with confidence.", "Without a U, the gap in r²SCAN of a compound with moments on an open d shell can be several times too narrow."]}, "run_times": {"this_property": ["Our DFT code, r²SCAN single point with Bader charges (20 atoms, 150 k-points, spin-polarised): 18 s on 16 vCPUs (Intel Xeon)."]}}